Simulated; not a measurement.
{"formula": "TaMnRuIr", "space_group": "F-43m", "property": "Bader charges", "method": {"name": "r²SCAN, with Bader's analysis of the density", "program": "our DFT code", "known_error": "In our tests on over 100 crystals, our DFT code's and VASP's mean charges of an element differed by 0.01 e in the median, and by about 0.3 e at most, in perchlorates, where our DFT code's match a calculation with all the electrons."}, "notes": ["A Bader charge is not an oxidation state: in a salt it's usually smaller, and in an alloy it also counts how the atoms share the space.", "Our own script averages the atoms' charges, and gives any maximum of the density on a bond between two like atoms of a non-metal or metalloid to those atoms.", "Electrons between the atoms, as in an electride, count as an atom's unless the density has a maximum there.", "The values leave out spin–orbit coupling.", "The remaining notes are on the crystal's structure and ground state.", "r²SCAN can give a metal moments that are too large, or that the real one lacks, and can choose the wrong order."], "values": {"mean_charges_e": {"Ta": 1.52, "Mn": 0.81, "Ru": -0.79, "Ir": -1.54}, "mean_basin_volumes_Å3": {"Ta": 12.4, "Mn": 10.2, "Ru": 17.1, "Ir": 20.3}}, "structure": {"cell": {"a": 6.214}, "sites": [["Ta", "4a", 0, 0, 0], ["Mn", "4b", 0.5, 0.5, 0.5], ["Ru", "4c", 0.25, 0.25, 0.25], ["Ir", "4d", 0.75, 0.75, 0.75]], "relaxed_in": "r²SCAN", "starting_structure": "a calculated one from the Alexandria database"}, "ground_state": {"method": "r²SCAN", "program": "our DFT code", "energy_above_hull_meV_per_atom": 0, "magnetic_order": "ferromagnetic"}, "run_times": {"this_property": ["Our DFT code, r²SCAN single point with Bader charges (4 atoms, 15×15×15 k-mesh, spin-polarised): 50 s on 4 vCPUs (AMD EPYC)."]}}